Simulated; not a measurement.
{"formula": "Cs3AcF7", "space_group": "Cm", "property": "orbital make-up of the electronic states", "method": {"name": "r²SCAN, with Löwdin's projections of the states", "program": "our DFT code", "known_error": "In our tests on 61 crystals, our DFT code and VASP agreed within 0.05 eV on a centre and 1 point on a share nine times in ten, but another choice of orbitals often changes a share by 10 to 60% of itself, and typically moves a centre by 0.1 eV, or by 0.3 for an early metal's d and 0.7 for a metal's p."}, "notes": ["Our DFT code projects the states on free atoms' orbitals, made orthogonal by Löwdin's method, and our own script averages over energy, so counts and shares are approximate.", "A shell's centre is the mean energy of the middle 80% of its filled states, over all its element's atoms, and its marks are the means around their 10% and 90% points. Its count includes its share of the bonds, so a formally empty shell has one too.", "What a shell has below the lowest energy that is counted, as in the 2s bands of N, O and F, is left out, so its count can be short.", "Energies are from the valence-band top, and states are counted down to −12 eV, or −17 for Cs 5p. A shell may have gaps between its marks, so its centre is a mean and needn't be a level. Weight in a distant band can pull a mark far out, and the centre too.", "The shares of the highest filled and the lowest empty state are means over any states that are degenerate with them. Those within 0.3 eV can differ, since a flatter band nearby can outweigh that state.", "The rest of the states lies in shells that aren't named, such as most elements' outer s, or in no orbital, as between the atoms. Most metals' empty p shells aren't projected on, so their neighbours' counts and shares take in part of that weight.", "The empty d shell of Cs isn't projected on, so the other atoms' shares take in part of that weight.", "The d shell of Ac is wide enough to take in part of the neighbours' states, so its weight in the filled states can be too high.", "The f shell of Ac is empty in the free atom, so its count is mixed in from other states, and its weight in the filled states depends much on the projection.", "These states are calculated without spin–orbit coupling, which would split Cs 5p.", "The remaining notes are on the crystal's structure and ground state.", "Where the moments lie on non-metals, the gap in r²SCAN can be far narrower than a hybrid functional's.", "With spin–orbit coupling a gap in r²SCAN is usually too narrow, so it needn't be nearer the real one than the gap without.", "r²SCAN can choose the wrong magnetic order, or give one to a crystal that really has none."], "caution": "The crystal's structure or ground state is in some doubt; see the notes after the results.", "structure": {"cell": {"a": 9.895, "b": 9.119, "c": 7.765, "beta": 125.4}, "sites": [["Cs", "2a", 0, 0, 0], ["Cs", "4b", 0.0142, 0.2766, 0.5494], ["Ac", "2a", 0.5184, 0, 0.0549], ["F", "2a", 0.3579, 0, 0.1979], ["F", "2a", 0.6709, 0, 0.9006], ["F", "2a", 0.7642, 0, 0.4416], ["F", "4b", 0.1503, 0.2722, 0.2809], ["F", "4b", 0.3669, 0.1949, 0.8082]], "relaxed_in": "r²SCAN", "starting_structure": "a calculated one from the Alexandria database"}, "values": {"filled_shells": {"Cs 5p": {"electrons_per_atom": 5.9, "centre_eV": -4.88, "lower_mark_eV": -5.2, "upper_mark_eV": -4.0}, "Ac 6d": {"electrons_per_atom": 0.9, "centre_eV": -1.49, "lower_mark_eV": -3.6, "upper_mark_eV": -0.8}, "Ac 5f": {"electrons_per_atom": 0.4, "centre_eV": -1.04, "lower_mark_eV": -3.8, "upper_mark_eV": -0.4}, "F 2p": {"electrons_per_atom": 5.6, "centre_eV": -1.06, "lower_mark_eV": -2.6, "upper_mark_eV": -0.4}}, "shares_within_0.3_eV_of_the_valence_band_top_percent": {"F 2p": 89, "Ac 5f": 1, "the rest": 10}, "shares_within_0.3_eV_of_the_conduction_band_bottom_percent": {"F 2p": 98, "the rest": 2}, "shares_of_the_highest_filled_state_percent": {"F 2p": 87, "Ac 5f": 1, "the rest": 12}, "shares_of_the_lowest_empty_state_percent": {"F 2p": 98, "the rest": 2}, "other_spins_edge_below_the_valence_band_top_eV": 0.02, "other_spins_edge_above_the_conduction_band_bottom_eV": 5.62, "top_and_bottom_have_opposite_spins": false}, "ground_state": {"method": "r²SCAN", "program": "our DFT code", "energy_above_hull_meV_per_atom": 92, "magnetic_order": "ferromagnetic", "kind_of_order_is_decided_in_this_method": false}, "notes_on_the_results": {"notes": ["The highest energy at which Cs 5p holds most of the states is −4.60 eV, and the next band begins 0.85 eV above that.", "The remaining notes are on the crystal's structure and ground state.", "The crystal's relaxation moved far from the starting structure.", "The magnetic order is undecided, since the lowest states are too close to rank with confidence."]}, "run_times": {"this_property": ["Our DFT code, r²SCAN single point with density of states (11 atoms, 5×5×5 k-mesh, 9×9×9 k-mesh for the density of states, spin-polarised): 93 s on 16 vCPUs (Intel Xeon)."]}}